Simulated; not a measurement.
{"material": "amorphous SiO₂/largely crystalline HfO₂ with an oxide layer of 50% Nb and 50% Tm", "family": "dipole layers between amorphous silica and largely crystalline hafnia", "design": {"dopant": "Tm", "codopant": "Nb", "share": 50}, "added_cations_1e14_per_cm2": {"Nb": 3.63, "Tm": 3.63}, "method": "Learned potentials made this structure. NEP89 quenched the two films, and PET-MAD relaxed them, and then, with every mass set to 25 u, melted the middle of the stack at 5000 K, held it at 3200 K for 4.5 ps, cooled it to 1400 K in 9 ps and then to 100 K, and relaxed it. r²SCAN in our DFT code at 500 eV (PAW, Γ point, dipole correction) then relaxed it for up to 12 steps, towards 0.12 eV/Å. Atoms tagged 0 stayed where the potentials put them, and those tagged 2 moved as one body. The undoped stacks' and crystalline oxides' values were calculated beforehand in our DFT code, with the same PAW files. A threshold shift is the vacuum step of a blank, which is the same stack with a layer of HfO₂, less this stack's. The learned potential is poor for open 4f shells, so it melted Lu in place of Tm, and only the DFT relaxation tells the two apart. There Tm is trivalent, with its 4f electrons held in the core, so their levels are left out of the gap.", "check_against_measurements": "This method missed its check: for six elements, differences between mean shifts were 0.32 V off, where 0.25 was allowed and predicting no change gives 0.44. That supports a large change's direction, and not its size. The other quantities are unchecked. No measured shift was compared for Nb. No measured shift was compared for Tm.", "limits": "There is no silicon channel, gate metal or fixed charge, and the layer was put at the interface by hand. The potentials have no explicit long-range electrostatics. PET-MAD's energies favour large dipoles more than r²SCAN's do, so it probably exaggerates differences between layers. The slab's free faces can set its gap. The melt's height is fixed by an assumed volume for each oxide, which the added thickness mostly repeats.", "note": "This is one small glass. Its step scatters from glass to glass by 0.6 to 1.2 V, depending on the layer, so only the mean of many is a prediction. A state's shares are as our DFT code divides it among the atoms, and another division would give other shares.", "caution": "Some of these results are doubtful; see the notes after them.", "zero_of_the_shifts": "The blank only adds HfO₂ to HfO₂, which should shift nothing, yet its vacuum step lies 0.26 ± 0.05 V from that of the stack with no layer, for an unknown cause. So the zero of these shifts is unsure by about that much, and those from the blank were mostly more negative than the measured ones. This layer's mean shift is negative from the blank and positive from the stack with no layer, so the calculation doesn't show which way it moves a threshold.", "threshold_shift_of_all_cells_V": {"mean": -0.153, "standard_error": 0.073, "cells": 128, "mean_from_the_stack_with_no_layer": 0.112}, "r2SCAN": {"vacuum_step_hafnia_less_silica_eV": 0.087, "slab_gap_eV": 3.146, "highest_filled_state_shares": {"O": 0.94, "Si": 0.0, "Hf": 0.06, "Nb": 0.0, "Tm": 0.0}, "lowest_empty_state_shares": {"O": 0.33, "Si": 0.01, "Hf": 0.05, "Nb": 0.57, "Tm": 0.03}, "threshold_shift_V": -1.637, "largest_force_left_eV_per_angstrom": 0.087, "dopants": {"Nb": {"effective_coordination_number": 4.35, "oxygen_bond_angstrom": 1.902, "share_of_its_oxygens_on_Si": 0.24, "share_of_its_oxygens_on_Hf": 0.41}, "Tm": {"effective_coordination_number": 5.91, "oxygen_bond_angstrom": 2.242, "share_of_its_oxygens_on_Si": 0.55, "share_of_its_oxygens_on_Hf": 0.3}}, "Si_O_Si_bridges": 40, "oxygens_on_one_Si": 16, "O_O_bonds": 0}, "structure_from_the_learned_potentials": {"cell_angstrom": [10.5, 10.5, 30.0], "elements": "O O Si O O O O O O O Si O O O Si Si O O Si Si O O Si Si O O Si O Si Si O Si Si Si Si Si O Si Si O Si O Si O O O O O Si O O O O O O Si O O O O O O O Si O O Si O O O O O Hf O O Hf O O O O O Hf Hf Hf O Hf O O O O Hf O O O Hf O O Hf Hf O O O O O O O Hf O O O Hf Hf Hf O O O O O O O O Hf O O O Hf Hf Hf O Hf O Hf O O Hf O O O O Hf Hf Hf O O O Nb Nb Tm O Nb O O O O O O O O Tm O O Nb O Tm Tm O O O", "tags": "010111010010110100001001011111000111000000000101000011110111110111111000211212212211112222212211112211211212211121122121221121121222211211221221111111111111111111111111", "positions_angstrom": [[8.918, 8.432, 8.627], [2.052, 3.967, 16.676], [9.775, 1.052, 7.393], [7.899, 10.17, 10.349], [3.5, 10.449, 12.639], [8.822, 9.392, 13.798], [4.837, 8.443, 8.225], [8.565, 6.737, 13.215], [6.283, 1.078, 8.841], [0.777, 1.049, 6.806], [1.619, 6.683, 13.276], [5.702, 6.305, 5.797], [5.397, 3.599, 16.03], [4.918, 6.636, 10.22], [7.134, 6.383, 6.669], [1.878, 5.042, 17.851], [3.78, 4.45, 5.542], [2.109, 9.531, 5.681], [1.842, 8.138, 6.522], [5.511, 2.351, 8.195], [0.913, 0.602, 14.164], [2.535, 3.349, 7.495], [4.111, 5.93, 6.192], [8.577, 3.475, 10.714], [6.579, 3.515, 7.972], [0.4, 7.792, 13.447], [0.368, 1.516, 10.235], [1.789, 3.076, 12.54], [9.335, 8.124, 12.991], [8.491, 8.685, 10.169], [4.159, 5.885, 7.816], [8.142, 3.76, 7.694], [2.794, 3.078, 9.064], [5.201, 2.002, 15.844], [2.398, 4.415, 11.8], [7.568, 5.485, 13.046], [8.94, 2.442, 7.094], [2.239, 0.499, 6.379], [9.228, 8.556, 7.036], [8.087, 7.658, 6.267], [5.133, 6.892, 8.66], [8.111, 5.044, 6.669], [3.501, 2.99, 6.231], [4.367, 2.756, 9.264], [4.866, 2.257, 6.721], [0.586, 0.579, 11.53], [2.849, 6.98, 5.874], [8.228, 4.532, 11.883], [3.508, 9.333, 8.554], [3.264, 0.193, 7.66], [6.653, 6.576, 8.211], [2.259, 8.384, 8.091], [7.343, 7.613, 10.554], [3.672, 4.701, 12.786], [1.314, 5.645, 12.06], [4.474, 9.97, 11.51], [0.204, 7.961, 6.579], [2.544, 4.256, 10.186], [7.51, 2.278, 10.791], [0.498, 4.515, 18.526], [5.62, 0.578, 11.298], [9.575, 8.45, 11.371], [8.663, 4.085, 9.205], [6.856, 0.885, 10.338], [3.588, 9.697, 10.128], [10.057, 2.779, 11.011], [5.96, 7.293, 11.267], [1.769, 1.921, 9.556], [0.456, 3.163, 14.747], [9.102, 10.183, 6.784], [2.8, 1.732, 5.448], [9.939, 0.973, 9.013], [10.269, 7.96, 24.125], [4.932, 10.372, 20.813], [4.287, 6.541, 16.157], [6.769, 2.712, 24.127], [1.554, 5.065, 20.958], [1.522, 4.006, 24.499], [3.269, 1.237, 22.738], [3.426, 7.674, 18.628], [10.267, 9.212, 22.541], [3.269, 2.711, 24.125], [3.055, 0.298, 16.724], [10.176, 8.856, 20.498], [2.176, 5.923, 14.584], [6.738, 8.857, 20.322], [8.519, 1.567, 24.552], [3.269, 6.488, 22.74], [6.77, 6.487, 22.739], [8.517, 9.256, 24.499], [8.519, 5.375, 23.027], [10.296, 10.12, 18.932], [10.27, 6.49, 22.736], [1.518, 1.565, 24.55], [1.412, 1.096, 19.337], [2.16, 9.143, 15.877], [1.425, 1.311, 17.245], [8.568, 0.768, 18.856], [3.269, 7.961, 24.126], [5.018, 1.565, 24.551], [1.576, 10.366, 20.942], [6.272, 4.882, 18.495], [10.268, 1.238, 22.739], [1.401, 7.878, 20.397], [5.04, 5.177, 20.844], [5.02, 6.815, 24.551], [4.913, 6.388, 19.195], [6.768, 9.211, 22.543], [10.268, 3.962, 22.545], [4.942, 1.246, 17.278], [5.209, 1.234, 19.36], [8.169, 0.414, 15.088], [6.77, 7.96, 24.126], [8.47, 7.864, 20.323], [7.126, 2.263, 19.294], [5.015, 4.006, 24.5], [8.515, 4.007, 24.501], [7.292, 6.533, 16.494], [6.769, 1.238, 22.74], [10.0, 2.25, 19.167], [8.521, 6.815, 24.552], [5.019, 0.125, 23.026], [8.518, 10.447, 20.848], [6.219, 7.726, 18.484], [3.269, 3.961, 22.541], [3.208, 3.674, 20.484], [6.721, 3.944, 20.33], [1.518, 0.126, 23.024], [8.524, 3.946, 16.778], [5.019, 5.376, 23.027], [5.018, 9.255, 24.5], [8.517, 0.126, 23.026], [6.768, 3.96, 22.543], [1.551, 6.519, 17.266], [3.094, 8.902, 20.382], [1.517, 9.256, 24.497], [3.276, 2.111, 19.175], [8.557, 4.689, 20.786], [3.269, 9.21, 22.542], [10.269, 2.711, 24.127], [10.462, 3.955, 20.428], [1.518, 5.376, 23.027], [1.518, 6.815, 24.552], [6.395, 1.278, 15.044], [4.931, 7.799, 20.677], [6.217, 8.225, 16.419], [2.961, 7.695, 16.793], [1.66, 9.667, 12.854], [6.163, 6.161, 12.416], [6.972, 4.742, 16.495], [4.524, 9.156, 16.703], [5.267, 8.583, 11.905], [2.925, 10.175, 18.701], [7.566, 9.432, 16.334], [8.902, 1.718, 13.613], [2.842, 7.716, 12.947], [3.214, 5.006, 18.825], [1.453, 2.58, 20.756], [2.584, 3.687, 14.667], [5.888, 7.914, 14.638], [8.966, 1.174, 16.766], [0.179, 2.001, 13.275], [6.751, 10.29, 18.896], [10.456, 2.91, 16.912], [4.427, 6.543, 13.91], [5.09, 2.718, 20.725], [3.674, 1.772, 15.24], [7.081, 4.829, 14.404]]}, "structure_after_r2SCAN": {"cell_angstrom": [10.5, 10.5, 30.0], "elements": "O O Si O O O O O O O Si O O O Si Si O O Si Si O O Si Si O O Si O Si Si O Si Si Si Si Si O Si Si O Si O Si O O O O O Si O O O O O O Si O O O O O O O Si O O Si O O O O O Hf O O Hf O O O O O Hf Hf Hf O Hf O O O O Hf O O O Hf O O Hf Hf O O O O O O O Hf O O O Hf Hf Hf O O O O O O O O Hf O O O Hf Hf Hf O Hf O Hf O O Hf O O O O Hf Hf Hf O O O Nb Nb Tm O Nb O O O O O O O O Tm O O Nb O Tm Tm O O O", "tags": "010111010010110100001001011111000111000000000101000011110111110111111000211212212211112222212211112211211212211121122121221121121222211211221221111111111111111111111111", "positions_angstrom": [[8.918, 8.432, 8.627], [1.804, 4.01, 16.474], [9.775, 1.052, 7.393], [7.941, 10.223, 10.338], [3.468, 10.452, 12.653], [8.754, 9.41, 13.668], [4.837, 8.443, 8.225], [8.504, 6.741, 13.185], [6.283, 1.078, 8.841], [0.777, 1.049, 6.806], [1.545, 6.727, 13.139], [5.702, 6.305, 5.797], [5.129, 3.619, 15.734], [4.878, 6.623, 10.202], [7.134, 6.383, 6.669], [1.576, 5.104, 17.625], [3.78, 4.45, 5.542], [2.109, 9.531, 5.681], [1.842, 8.138, 6.522], [5.511, 2.351, 8.195], [0.812, 0.804, 14.201], [2.535, 3.349, 7.495], [4.111, 5.93, 6.192], [8.561, 3.459, 10.696], [6.579, 3.515, 7.972], [0.324, 7.792, 13.401], [0.379, 1.479, 10.247], [1.761, 3.089, 12.43], [9.278, 8.117, 12.922], [8.467, 8.719, 10.145], [4.159, 5.885, 7.816], [8.142, 3.76, 7.694], [2.794, 3.078, 9.064], [4.981, 2.009, 15.583], [2.331, 4.438, 11.709], [7.541, 5.475, 12.97], [8.94, 2.442, 7.094], [2.239, 0.499, 6.379], [9.228, 8.556, 7.036], [8.087, 7.658, 6.267], [5.133, 6.892, 8.66], [8.111, 5.044, 6.669], [3.501, 2.99, 6.231], [4.367, 2.756, 9.264], [4.866, 2.257, 6.721], [0.588, 0.558, 11.546], [2.849, 6.98, 5.874], [8.255, 4.554, 11.825], [3.508, 9.333, 8.554], [3.264, 0.193, 7.66], [6.653, 6.576, 8.211], [2.259, 8.384, 8.091], [7.246, 7.716, 10.476], [3.598, 4.782, 12.671], [1.209, 5.631, 11.992], [4.421, 9.951, 11.518], [0.204, 7.961, 6.579], [2.503, 4.312, 10.097], [7.452, 2.305, 10.78], [0.182, 4.558, 18.251], [5.624, 0.505, 11.3], [9.538, 8.389, 11.308], [8.663, 4.085, 9.205], [6.84, 0.886, 10.346], [3.581, 9.71, 10.114], [10.031, 2.749, 10.983], [5.921, 7.309, 11.225], [1.772, 1.923, 9.566], [0.266, 3.396, 14.507], [9.102, 10.183, 6.784], [2.8, 1.732, 5.448], [9.939, 0.973, 9.013], [9.98, 7.862, 23.815], [4.643, 10.294, 20.51], [4.202, 6.519, 15.999], [6.479, 2.614, 23.818], [1.262, 4.985, 20.656], [1.232, 3.907, 24.19], [2.979, 1.139, 22.428], [3.2, 7.66, 18.296], [9.978, 9.113, 22.232], [2.98, 2.613, 23.816], [2.812, 0.315, 16.447], [9.906, 8.794, 20.18], [2.159, 6.089, 14.494], [6.471, 8.8, 20.05], [8.23, 1.468, 24.242], [2.979, 6.39, 22.43], [6.481, 6.389, 22.43], [8.228, 9.157, 24.19], [8.23, 5.277, 22.717], [10.015, 10.072, 18.612], [9.98, 6.391, 22.426], [1.228, 1.466, 24.24], [1.126, 1.038, 19.038], [2.053, 9.143, 15.398], [1.184, 1.32, 16.96], [8.292, 0.712, 18.536], [2.98, 7.863, 23.817], [4.729, 1.467, 24.241], [1.287, 10.284, 20.624], [5.976, 4.837, 18.225], [9.979, 1.14, 22.429], [1.126, 7.809, 20.055], [4.751, 5.103, 20.543], [4.73, 6.717, 24.242], [4.622, 6.333, 18.911], [6.479, 9.112, 22.233], [9.979, 3.864, 22.235], [4.713, 1.243, 17.005], [4.952, 1.18, 19.094], [7.965, 0.434, 14.868], [6.481, 7.862, 23.817], [8.2, 7.806, 20.027], [6.863, 2.206, 19.013], [4.725, 3.908, 24.19], [8.226, 3.909, 24.192], [7.105, 6.535, 16.294], [6.48, 1.14, 22.43], [9.724, 2.207, 18.867], [8.232, 6.716, 24.242], [4.729, 0.026, 22.717], [8.244, 10.38, 20.534], [5.98, 7.669, 18.24], [2.979, 3.863, 22.232], [2.926, 3.605, 20.188], [6.436, 3.876, 20.051], [1.228, 0.027, 22.714], [8.265, 3.946, 16.669], [4.729, 5.277, 22.717], [4.729, 9.157, 24.19], [8.228, 0.028, 22.717], [6.479, 3.862, 22.234], [1.318, 6.58, 17.009], [2.812, 8.833, 20.068], [1.228, 9.157, 24.188], [3.017, 2.042, 18.888], [8.263, 4.628, 20.495], [2.98, 9.111, 22.232], [9.98, 2.613, 23.818], [10.165, 3.891, 20.131], [1.229, 5.277, 22.717], [1.228, 6.717, 24.242], [6.184, 1.29, 14.795], [4.648, 7.724, 20.391], [6.062, 8.27, 16.283], [2.788, 7.658, 16.442], [1.637, 9.706, 13.106], [6.155, 6.144, 12.321], [6.742, 4.757, 16.307], [4.3, 9.14, 16.445], [5.166, 8.53, 11.921], [2.626, 10.114, 18.366], [7.422, 9.477, 16.186], [8.779, 1.73, 13.443], [2.737, 7.74, 12.71], [2.91, 5.013, 18.588], [1.173, 2.518, 20.437], [2.516, 3.754, 14.543], [5.821, 7.953, 14.484], [8.749, 1.228, 16.487], [0.059, 2.098, 13.182], [6.473, 10.229, 18.609], [10.217, 2.945, 16.665], [4.364, 6.639, 13.716], [4.816, 2.648, 20.447], [3.459, 1.779, 14.98], [7.03, 4.745, 14.265]]}, "notes_on_the_results": {"known_limit": "Where our DFT code holds a lanthanide's 4f shell in the core, it uses pslibrary's PAW files with an added f projector. That projector was set by agreement with VASP, so a repeat in VASP isn't wholly independent. "}, "run_times": ["melt and quench of 2 cells with the learned potential PET-MAD, 64 runs (168 atoms): 2,195 to 6,364 s each on 4 vCPUs (AMD EPYC, Intel Xeon).", "r²SCAN relaxation in our DFT code, 128 runs (168 atoms): 156 to 834 s each on 16 vCPUs (AMD EPYC, Intel Xeon).", "HSE06 single point in our DFT code, 4 runs (168 atoms): 662 to 961 s each on 16 vCPUs (AMD EPYC)."]}